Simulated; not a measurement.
{"formula": "Ca2YGa4", "space_group": "Immm", "property": "optical response and colour of a metal", "method": {"name": "r²SCAN", "program": "dft", "known_error": "In our tests on 21 metals, its reflectance near 633 nm missed the measured one by 4 percentage points in the median, but by 19 to 28 in copper, TiN and AuAl₂, and in an earlier test by 38 in VN."}, "notes": ["The spectrum is that of independent particles, without local fields or spin–orbit coupling. The free electrons' damping isn't calculated, but taken as 0.1 eV. The transitions between bands are smeared by 0.1 eV, and their lifetimes, which would smooth peaks and dips, are left out.", "A reflectance is a flat surface's at normal incidence, and the colour is that of its mirror reflection in daylight. They and ε are means over polarisations. The film is free-standing and has that mean ε, and the sunlight is AM1.5G. The sphere is far smaller than the wavelength, and a value for a range is a mean over photon energy. The dip is the lowest clear local minimum from 390 to 750 nm, and its place is only rough.", "The lowest plasmon is taken as the first energy at which ε₁ rises through zero with an ε₂ under 2, or under 5 if that zero is sharp. The strongest peak of energy loss can lie far higher. Over 8 eV ε₁ often grazes zero, so the plasmon can be many eV wide, and another zero could have counted. Its energy hasn't been tested against measurement."], "values": {"unscreened_plasma_energy_of_free_electrons_eV": 3.24, "least_unscreened_plasma_energy_over_polarisations_eV": 1.83, "polarisation_of_plasmon_and_onset": "along a", "lowest_plasmon_eV": 13.15, "interband_onset_eV": null, "reflectance_percent": {"450 nm": 45, "550 nm": 52, "633 nm": 51, "650 nm": 51}, "permittivity_at_633_nm": {"ε1": 1.6, "ε2": 21}, "dip_in_reflectance": {"wavelength_nm": 390, "reflectance_percent": 38}, "interband_ε2": {"0.5 eV": 10, "0.75 eV": 17, "1 eV": 27, "1.25 eV": 23, "1.5 eV": 15, "2 eV": 21, "3 eV": 8.9, "5 eV": 7.5}, "colour_CIELAB": {"L*": 77, "a*": -2, "b*": 6, "C*": 7}, "sunlight_absorbed_by_an_opaque_piece_percent": 48, "daylight_through_a_10_nm_film_percent": 27, "width_of_hyperbolic_range_eV": 0.2, "absorption_of_a_small_sphere_in_water_um2_per_um3": {"400 to 700 nm": 19, "700 to 1350 nm": 6.8}, "mean_interband_ε2_from_800_to_2500_nm": 20}, "structure": {"cell": {"a": 4.25, "b": 4.195, "c": 18.669}, "sites": [["Ca", "4i", 0, 0, 0.315], ["Y", "2b", 0, 0.5, 0.5], ["Ga", "4i", 0, 0, 0.1369], ["Ga", "4j", 0.5, 0, 0.4353]], "relaxed_in": "r²SCAN", "starting_structure": "a calculated one from the Alexandria database"}, "ground_state": {"method": "r²SCAN", "program": "dft", "energy_above_hull_meV_per_atom": 0, "magnetic_order": "none"}, "notes_on_the_results": {"notes": ["The free electrons' plasma energy is 3.24 eV (4.2 along a, 3.3 along b and 1.8 along c). The plasmon is given for light polarised along a, where the crystal conducts best. That polarisation's ε₁ first rises through zero at 1.79 eV, but with an ε₂ of 8.8 that is too damped to count as a plasmon. The lowest zero that is sharp, or has little loss, is the plasmon at 13.15 eV.", "Up to 8 eV, the mean ε₂ of the transitions between bands has local peaks of 27 at 1.0 eV and 22 at 1.9 eV. For light polarised along a, the ε₂ of the transitions between bands is already over 1 at 0.3 eV, the lowest energy that is looked at, so no onset is given. A clear window, in which it stays under 1 just above the plasmon, is looked for only where the plasmon lies under 5 eV.", "At 633 nm, by axis, ε is 1.4 + 8.2i along a, 1.4 + 29i along b and 2.0 + 27i along c. Depending on the polarisation, it reflects 36% along a, 59% along b and 57% along c, a contrast of 23 points.", "The absorption of a small sphere of it in water has no strong, clear peak between 0.5 and 5 eV, but rises to 66 μm² per μm³ by 5 eV. The sphere's plasmon needs ε₁ near −3.5 and a small ε₂.", "From 0.47 eV to 0.67 eV the crystal is hyperbolic: ε₁ is negative for one polarisation and positive for another, and in both larger in size than ε₂. The loss matters least at 0.55 eV, where ε is −41 + 22i along a, −7.7 + 13i along b and 22 + 12i along c. Its lower end is set by the positive ε₁, and just beyond it ε is 14 + 14i along c. Its upper end is set by the negative ε₁, and just beyond it ε is −18 + 19i along a."]}, "run_times": {"this_property": ["r²SCAN single point with independent-particle optics (7 atoms, 384 k-points, 62 empty bands): 13 min on 4 vCPUs (AMD EPYC)."]}}